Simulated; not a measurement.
{"formula": "Cr3RhIr2", "space_group": "Imma", "property": "plasma frequency and Fermi velocity", "method": {"name": "r²SCAN", "program": "The DFT code and BoltzTraP2 26.3.1", "known_error": "In our tests on 28 metals, its plasma frequencies missed the measured ones by 13% in the median and were mostly too high, most of all in the magnets Fe and FeSn, at 1.7 and 2.6 times the measured."}, "notes": ["BoltzTraP2 interpolated the bands from 14880 irreducible k-points. The sums over the Fermi surface are at 300 K, without spin–orbit coupling. The plasma frequency is Drude's, unscreened. All electrons are taken to have one mean free path λ, which isn't calculated. Correlations that make electrons heavier are left out.", "These are the figures of the magnetic order that is given, and can change much with that order.", "The remaining notes are on the crystal's structure and ground state.", "r²SCAN puts the magnetic metals Cr, Fe and Co too low in energy beside many of their compounds, so one that has been made can seem unstable, most of all where that element is among its competing phases.", "r²SCAN can give a metal moments that are too large, or that the real one lacks, and can choose the wrong order.", "r²SCAN's large moments on Cr made several metals' volumes over 5% too large in our tests."], "values": {"plasma_frequency_eV": 4.56, "rms_fermi_velocity_1e5_m_per_s": 3.09, "resistivity_times_mean_free_path_1e-16_ohm_m2": 8.26, "lowest_plasma_frequency_eV": 4.33, "highest_plasma_frequency_eV": 4.7, "resistivity_times_mean_free_path_along_best_axis_1e-16_ohm_m2": 7.73, "resistivity_times_mean_free_path_along_worst_axis_1e-16_ohm_m2": 9.34}, "structure": {"cell": {"a": 3.843, "b": 7.376, "c": 11.527}, "sites": [["Cr", "4a", 0, 0, 0], ["Cr", "8h", 0, 0, 0.3336], ["Rh", "4e", 0, 0.25, 0.833], ["Ir", "4e", 0, 0.25, 0.166], ["Ir", "4e", 0, 0.25, 0.501]], "relaxed_in": "r²SCAN", "starting_structure": "a calculated one from the Alexandria database"}, "ground_state": {"method": "r²SCAN", "program": "dft", "energy_above_hull_meV_per_atom": 13, "magnetic_order": "antiferromagnetic"}, "notes_on_the_results": {"notes": ["The plasma frequency is 4.70 eV along a, 4.65 along b and 4.33 along c, with a root mean square of 4.56. On their own k-mesh, these sums have 1.14 states per eV and atom at the Fermi level.", "The resistivity times λ is 7.73 × 10⁻¹⁶ Ω m² along b, 7.90 along a and 9.34 along c, with a harmonic mean of 8.26."]}, "run_times": {"this_property": ["r²SCAN single point with band energies, 112 runs (24 atoms, 270 k-points, spin-polarised): from 49 s (bands at 132 k-points) to 7.1 min (bands at 243 k-points) on 16 vCPUs, summing to 3.6 h.", "BoltzTraP2, band interpolation and Boltzmann transport, 5 runs (24 atoms): from 8 s (44 bands, 50 irreducible k-points) to 47 s (48 bands, 1,998 irreducible k-points) on 4 vCPUs (AMD EPYC), summing to 94 s.", "BoltzTraP2, band interpolation and Boltzmann transport, 2 runs (24 atoms, 48 bands): 2.1 min (5,304 irreducible k-points) and 18 min (14,880 irreducible k-points) on 32 vCPUs.", "Together these used 68 vCPU-hours."]}}